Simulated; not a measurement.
{"formula": "Zr3Ir2PdZn2Al", "space_group": "Amm2", "property": "optical response and colour of a metal", "method": {"name": "r²SCAN", "program": "dft", "known_error": "In our tests on 21 metals, its reflectance near 633 nm missed the measured one by 4 percentage points in the median, but by 19 to 28 in copper, TiN and AuAl₂, and in an earlier test by 38 in VN."}, "notes": ["The spectrum is that of independent particles, without local fields or spin–orbit coupling. The free electrons' damping isn't calculated, but taken as 0.1 eV. The transitions between bands are smeared by 0.1 eV, and their lifetimes, which would smooth peaks and dips, are left out.", "A reflectance is a flat surface's at normal incidence, and the colour is that of its mirror reflection in daylight. They and ε are means over polarisations. The film is free-standing and has that mean ε, and the sunlight is AM1.5G. The sphere is far smaller than the wavelength, and a value for a range is a mean over photon energy.", "The lowest plasmon is taken as the first energy at which ε₁ rises through zero with an ε₂ under 2, or under 5 if that zero is sharp. The strongest peak of energy loss can lie far higher. Over 8 eV ε₁ often grazes zero, so the plasmon can be many eV wide, and another zero could have counted. Its energy hasn't been tested against measurement."], "values": {"unscreened_plasma_energy_of_free_electrons_eV": 3.55, "least_unscreened_plasma_energy_over_polarisations_eV": 2.95, "polarisation_of_plasmon_and_onset": "along a", "lowest_plasmon_eV": 15.15, "interband_onset_eV": null, "reflectance_percent": {"450 nm": 54, "550 nm": 56, "633 nm": 51, "650 nm": 51}, "permittivity_at_633_nm": {"ε1": 6.7, "ε2": 22}, "interband_ε2": {"0.5 eV": 119, "0.75 eV": 48, "1 eV": 30, "1.25 eV": 21, "1.5 eV": 16, "2 eV": 22, "3 eV": 13, "5 eV": 10}, "colour_CIELAB": {"L*": 79, "a*": -3, "b*": 1, "C*": 3}, "sunlight_absorbed_by_an_opaque_piece_percent": 42, "daylight_through_a_10_nm_film_percent": 19, "width_of_hyperbolic_range_eV": 0.0, "absorption_of_a_small_sphere_in_water_um2_per_um3": {"400 to 700 nm": 14, "700 to 1350 nm": 5.9}, "mean_interband_ε2_from_800_to_2500_nm": 40}, "structure": {"cell": {"a": 3.394, "b": 12.631, "c": 7.199}, "sites": [["Zr", "2a", 0, 0, 0], ["Zr", "4d", 0, 0.2058, 0.3983], ["Ir", "4e", 0.5, 0.1634, 0.1044], ["Pd", "2a", 0, 0, 0.5949], ["Zn", "4e", 0.5, 0.1343, 0.7309], ["Al", "2b", 0.5, 0, 0.3384]], "relaxed_in": "r²SCAN", "starting_structure": "a calculated one from the Open Quantum Materials Database"}, "ground_state": {"method": "r²SCAN", "program": "dft", "energy_above_hull_meV_per_atom": 9, "magnetic_order": "none"}, "notes_on_the_results": {"notes": ["The free electrons' plasma energy is 3.55 eV (4.5 along a, 3.0 along b and 3.0 along c). The plasmon is given for light polarised along a, where the crystal conducts best. That polarisation's ε₁ first rises through zero at 1.85 eV, but with an ε₂ of 15 that is too damped to count as a plasmon. The lowest zero that is sharp, or has little loss, is the plasmon at 15.15 eV.", "Up to 8 eV, the mean ε₂ of the transitions between bands has a local peak of 25 at 2.2 eV. For light polarised along a, the ε₂ of the transitions between bands is already over 1 at 0.3 eV, the lowest energy that is looked at, so no onset is given. A clear window, in which it stays under 1 just above the plasmon, is looked for only where the plasmon lies under 5 eV.", "At 633 nm, depending on the polarisation, it reflects 48% along a, 53% along b and 52% along c, a contrast of 5 points.", "The absorption of a small sphere of it in water has no strong, clear peak between 0.5 and 5 eV, but rises to 49 μm² per μm³ by 5 eV. The sphere's plasmon needs ε₁ near −3.5 and a small ε₂.", "From 2.90 eV to 3.88 eV, ε₁ is negative for one polarisation and positive for another, and that is the widest of several such stretches. But to count as hyperbolic it has to be larger in size than ε₂ in both, and no such range is 0.05 eV wide. Within that stretch it comes nearest at 2.96 eV, where ε is 1.6 + 11i along a, −1.2 + 15i along b and −2.1 + 14i along c."]}, "run_times": {"this_property": ["r²SCAN single point with independent-particle optics (9 atoms, 396 k-points, 198-point k-mesh for the optics, 136 bands, k·p interpolation between the k-points): 2.0 min on 4 vCPUs (AMD EPYC)."]}}